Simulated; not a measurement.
{"formula": "MgZnTeSe", "space_group": "R3m", "property": "point defect", "of": {"defect": "Li on Mg's site"}, "method": {"name": "HSE06 supercell at one k-point, with the atoms held where r²SCAN+rVV10 left them after a search in PBEsol, and corrected for its size", "program": "VASP 6.6.1, with our DFT code for the band gap and the permittivities, and pydefect 0.10.1 for the correction"}, "notes": ["Charges from +1 to −1 were calculated, in a supercell of 48 atoms whose images lie 11.3 Å apart. There, at one mean-value k-point, away from Γ, VASP relaxed ten defect structures with PBEsol, and then, with r²SCAN+rVV10, the best at each charge that the defect held. A relaxation stops, often at its first step in the second functional, once it is predicted to gain under 4 meV more in the first or 8 meV in the second, and that gain is counted. One that runs out of steps may have up to 50 meV left. The size correction (after Kumagai and Oba) uses a static permittivity of 8.4.", "Only the nearest neighbours are listed, so longer bonds may be left out.", "The remaining notes are on the crystal's structure and ground state.", "The gap in r²SCAN+rVV10 is typically 20 to 30% too narrow, by our tests.", "With spin–orbit coupling a gap in r²SCAN+rVV10 is usually too narrow, so it needn't be nearer the real one than the gap without."], "caution": "Some of these results are doubtful; see the notes after them.", "structure": {"cell": {"a": 4.263, "c": 20.817}, "sites": [["Mg", "3a", 0, 0, 0], ["Zn", "3a", 0, 0, 0.4881], ["Te", "3a", 0, 0, 0.8654], ["Se", "3a", 0, 0, 0.37]], "relaxed_in": "r²SCAN+rVV10", "starting_structure": "a calculated one, made by putting other elements into a structure from the Materials Project or the Crystallography Open Database and relaxing it with the learned potential PET-OMat"}, "values": {"host_band_gap_eV": 2.54, "stable_charges": [0, -1], "transition_levels": [{"charges": "0/-1", "above_valence_band_eV": 0.11, "below_conduction_band_eV": 2.43, "kind": "shallow acceptor"}]}, "ground_state": {"method": "r²SCAN+rVV10", "program": "our DFT code", "energy_above_hull_meV_per_atom": 38, "magnetic_order": "none"}, "notes_on_the_results": {"notes": ["VASP then ran HSE06 on two of the defect's structures and on the perfect cell, with the atoms held. Those are the states that were stable in r²SCAN or might become so, and the hybrid hasn't tested any other charge. The valence-band top is the perfect cell's highest level, moved by r²SCAN's step from its k-point to the true top, and the gap of 2.5 eV is HSE06's by our DFT code. These values leave out spin–orbit coupling, which narrows the ground state's gap by 0.25 eV.", "As the Fermi level rises through the gap, the defect's charge goes from 0 to −1. (0/−1) is shallow: no deeper state of its hole was found, and a hydrogen-like model with a calculated band mass of 0.54 free-electron masses binds it by roughly 0.11 eV. No positive state was found to be stable in the gap.", "Counting from the valence-band top, the study from r²SCAN+rVV10's energies, in the same gap, has (0/−1) shallow, about 0.11 eV from the valence-band top by a hydrogen-like model.", "At a charge of −1, it has 3 Se at 2.53 Å and 1 Te at 2.77 Å, where Mg had 3 Se at 2.58 Å and 1 Te at 2.80 Å.", "In HSE06 some of the charge is in a band at a charge of 0, so that state is left out.", "These further numbers aren't settled. A state at a charge of 0 isn't counted, since some of the charge is in a band. If it is counted, then by HSE06's own states, at 0 and −1, (0/−1) lies 0.11 eV above the valence-band top. The energy of so spread a hole depends on the cell. At its one k-point, the perfect crystal's highest filled level lies 0.25 eV below the valence-band top, and the hole gains up to 0.10 eV by exchange with itself.", "A shallow level's depth isn't the hybrid's own, since the model takes its mass and permittivity from the study in r²SCAN. HSE06 often makes so wide a gap too narrow, by a few tenths of an eV or, in the widest, by over 2 eV, so levels may lie further from one edge or both than is given, and one just inside the true gap may be missed."], "on_the_method": {"known_error": "Only two deep acceptors' levels were checked, which were 0.06 and 0.13 eV deeper than measured."}}, "run_times": {"this_property": ["Our DFT code, r²SCAN single point, 2 runs (4 atoms): 8 s (108 k-points) and 24 s (392 k-points) on 4 vCPUs.", "Our DFT code, r²SCAN single point with band energies, 2 runs (4 atoms, 108 k-points): 4 s (bands at 3 k-points) and 12 s (bands at 68 k-points) on 4 vCPUs (Intel Xeon).", "Our DFT code, HSE06 single point (4 atoms, 108 k-points): 14 s on 16 vCPUs (AMD EPYC).", "Our DFT code, r²SCAN single point with band energies (4 atoms, 196 k-points, bands at 4 k-points): 7 s on 4 vCPUs (AMD EPYC).", "Our DFT code, r²SCAN DFPT Γ-point phonons, permittivity and Born charges with their ground state (4 atoms, 196 k-points, further k-points of its own for the field's response): 57 s on 4 vCPUs (AMD EPYC).", "pydefect, finite-size charge corrections, 10 runs: 2 to 3 s each on 4 vCPUs, summing to 25 s.", "Its runs, timed or not, include those on the perfect crystal, and the semilocal search for the defect's structures."]}}